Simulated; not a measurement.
{"defect": "interstitial H", "place": "6.5 Å into the orthorhombic Hf₀.₅Zr₀.₅O₂ from interface 1, orthorhombic Hf₀.₅Zr₀.₅O₂(100) under amorphous Al₂O₃", "stack": "orthorhombic Hf₀.₅Zr₀.₅O₂(100) on amorphous Al₂O₃", "series": ["interstitial H in a stack of orthorhombic Hf₀.₅Zr₀.₅O₂(100) on amorphous Al₂O₃, by its depth at interface 1, orthorhombic Hf₀.₅Zr₀.₅O₂(100) under amorphous Al₂O₃", "interstitial H beside site 60 in a stack of orthorhombic Hf₀.₅Zr₀.₅O₂(100) on amorphous Al₂O₃, and in stacks of the same bonding, by the share of Zr among Hf and Zr"], "model": "The clean cell has 285 atoms and is 11.3 × 11.3 Å in the plane. It repeats 13 Å of orthorhombic Hf₀.₅Zr₀.₅O₂ and 11 Å of amorphous Al₂O₃, with no vacuum. The periodic stack has 13 Å of orthorhombic Hf₀.₅Zr₀.₅O₂(100), at its own lattice, and 11 Å of amorphous Al₂O₃, with two abrupt interfaces and no hydrogen. The crystal's longest axis is normal to the interfaces, so it is polarised along them, and not across them. The glass was melted and quenched between the crystal's faces, with springs to keep the crystal whole, on the learned potential NEP89, and then annealed on the learned potential PET-MAD, while a restraint kept the layers from polarising along the normal. This one was chosen from 8 that r²SCAN relaxed, by their energies, gaps, built-in fields and odd coordinations. It was made with Hf, of which Zr then replaced half, in an ordered pattern. r²SCAN aged it by keeping whichever of 322 local disturbances lowered it, and relaxed its atoms and its period. The disorder of so small a cell leaves a built-in field of about 0.3 V/nm in the orthorhombic Hf₀.₅Zr₀.₅O₂, in r²SCAN. It is one model of many possible local structures.", "method": "Plane-wave PAW DFT in our DFT code, with waves that fade out about a cutoff of 510 eV and end at 561, the one k-point (¼, ¼, ¼) and 0.01 eV of Gaussian smearing. The meta-GGA r²SCAN and the screened hybrid HSE06 each relaxed all the atoms, at a fixed lattice. The learned potential PET-MAD, which knows no charge, relaxed 70 starts near this site and proposed 30 forms. Rough neutral single points, and then the relaxed states' orbitals, suggested which charges could be stable with the Fermi level between about 0.0 and 5.8 eV on HSE06's scale below. No charge past ±4 was tried, nor past ±2 in a cell that differs from the clean one only by an O atom or an added H. r²SCAN relaxed the likeliest forms, and some that were built by rule, with the charge +1, 0 or −1. In each charge that it held, it also relaxed any new form among the lowest two that another learned potential found from those forms and 32 or more distortions. That search had two rounds, whose starts and forms are counted together, repeats included. The second had more and other distortions, and handed up to twice as many forms to r²SCAN. HSE06 relaxed the lowest of them and further starts, with the charge +1, 0 or −1. Each charge's lowest state was then solved again, in every functional, with a free spin and a search for lower electronic states. A charge counts only if it stays at the defect. Its periodic images are removed by this study's own solution of Komsa and Pasquarello's model, with a Gaussian charge and a fitted dipole between layers of calculated permittivity, lined up at the far atoms. As a check, HSE06 relaxed each state again in a cell of twice the area, without that search. A layer's band edges are calculated apart, in the same functional on a k-mesh, and lined up by the potential at its inner atoms. They are the bulk material's, and lack a thin layer's confinement, though a monolayer's are those of the lone sheet. A crystal's have r²SCAN's shift from spin–orbit coupling, which nothing else has, and a glass's lie in the tails of its bands. No energy has vibrations or temperature.", "known_errors": "Against 10 measured levels of dangling bonds at Si and SiC under SiO₂, HSE06 was 0.58 eV off on average (28% of the gap). That failed our check, as it did no better between like cases than predicting no change. On Si its +1/0 levels were on average 0.31 eV too low (28%), and its 0/−1 levels 0.13 eV too high (12%). On SiC those of a C adatom over a second-layer C, which may not be the measured centre, were 2.01 eV too high (62%). Against 46 measured levels of main-group defects in bulk crystals, placed in the middle of such stacks' channels, HSE06 gave a value for 43, and was 0.13 eV off on average (7% of the gap). That missed our marks, but beat predicting no change between like cases. Against 24 measured levels of transition metals placed likewise, HSE06 was 0.18 eV off on average (13% of the gap). That passed our check. Against 9 measured levels in insulators, which are less surely assigned, HSE06 gave a value for 7, and was 0.54 eV off on average (8% of the insulator's calculated gap), mostly too low. That missed our marks, but beat predicting no change between like cases. Against 36 measured valence offsets at insulators, HSE06 was 0.73 eV off on average (36% of their size), mostly too low. That missed our marks, but beat predicting no change between like cases. HSE06's isotropic hyperfine couplings were a median of 22% from 9 measured ones. That missed our marks, but beat predicting no change between like cases. A 4×4 k-mesh moved r²SCAN's formation energies of seven defects by up to 0.03 eV (about 1%) in a stack on Si that is 12 Å wide, and a Si vacancy's by 0.18 eV (about 5%) in one of 11 Å. The search for forms had one round unless the method says two, and it can miss a lower one, above all in a glass. After one round, a harder search put some charge over 0.1 eV lower in r²SCAN in 18 of 70 random defects, by 0.55 eV on average (19% of those formation energies) and up to 1.3. After two, a third round did so in 8 of 50 others, by 0.47 eV on average (23% of those formation energies) and up to 1.0. A state with fewer than two unpaired electrons had our DFT code's light search for lower electronic states, and its standard one lowered none of 180 such states. In 139 defects, VASP's r²SCAN levels on the same structures differed by 0.02 eV on average (0.8% of the first layer's HSE06 gap).", "notes": ["In HSE06's charge 0 the H is no atom or hydride, but still a proton on an anion, and each electron beyond charge +1 lies on the stack's own atoms beside it.", "In charge +1 it lies 4.1 Å into the orthorhombic Hf₀.₅Zr₀.₅O₂ from interface 1, orthorhombic Hf₀.₅Zr₀.₅O₂(100) under amorphous Al₂O₃.", "In charge −1 it lies 3.9 Å into the orthorhombic Hf₀.₅Zr₀.₅O₂ from interface 1, orthorhombic Hf₀.₅Zr₀.₅O₂(100) under amorphous Al₂O₃.", "In HSE06 the valence band of amorphous Al₂O₃ reaches into the gap of orthorhombic Hf₀.₅Zr₀.₅O₂, to 0.20 eV, so a level or a Fermi level under that lies in that band."], "conventions": "Edges, levels and orbitals count from each functional's own valence edge of orthorhombic Hf₀.₅Zr₀.₅O₂, where that layer comes nearest to the defect. A formation energy has the Fermi level there, and exchanges atoms with H₂ molecules. Atoms keep their numbers in the clean stack. The near atoms' places count from the defect's centre, with z across the layers. Each is at its periodic image nearest that, so a bond may cross the cell's edge. An IAO charge is an atom's charge in our DFT code's intrinsic atomic orbitals. A distortion includes any shift of whole layers against each other, which so small a cell can exaggerate.", "band_edges_eV": {"HSE06": {"orthorhombic Hf₀.₅Zr₀.₅O₂": {"valence": 0.0, "conduction": 5.57}, "amorphous Al₂O₃": {"valence": 0.2, "conduction": 5.64}}, "HISS": {"orthorhombic Hf₀.₅Zr₀.₅O₂": {"valence": 0.0, "conduction": 6.44}, "amorphous Al₂O₃": {"valence": 0.19, "conduction": 6.7}}, "TASK": {"orthorhombic Hf₀.₅Zr₀.₅O₂": {"valence": 0.0, "conduction": 5.2}, "amorphous Al₂O₃": {"valence": 0.3, "conduction": 6.42}}, "r²SCAN": {"orthorhombic Hf₀.₅Zr₀.₅O₂": {"valence": 0.0, "conduction": 4.45}, "amorphous Al₂O₃": {"valence": 0.27, "conduction": 4.65}}, "G₀W₀ from HSE06, in the bulk crystal, on HSE06's scale, with no like correction to the defect's levels": {"known_error": "G₀W₀'s edges aren't shown to be better than the hybrids'. It has no vertex terms or vibrations, its gap of Si is 1.41 eV, or 26% over the 1.12 measured at room temperature, and a start from r²SCAN made seven crystals' gaps 6 to 15% narrower.", "orthorhombic Hf₀.₅Zr₀.₅O₂": {"valence": -0.77, "conduction": 5.62}}}, "lowest held charges as the Fermi level rises through the gap of orthorhombic Hf₀.₅Zr₀.₅O₂": {"HSE06": ["+1", "−1"], "HISS": ["+1", "−1"], "TASK": ["+1", "−1"], "r²SCAN": ["+1", "−1"]}, "charge_transition_levels": [{"charges": "+1/0", "eV": {"HSE06": 5.36, "HISS": 6.11, "TASK": 5.03, "r²SCAN": 4.47}, "against orthorhombic Hf₀.₅Zr₀.₅O₂": {"in the gap": ["HSE06", "HISS", "TASK"], "over the conduction edge": ["r²SCAN"]}, "in_HSE06": {"both_charges_can_be_the_lowest": false, "mass_weighted_distortion_angstrom_root_u": 7.3, "note": "The two charges differ in their bonds, so the distortion and any relaxation energy include that rebonding, which may have a barrier.", "from the edges of orthorhombic Hf₀.₅Zr₀.₅O₂, eV": {"over_valence": 5.36, "under_conduction": 0.21}, "from the edges of amorphous Al₂O₃, eV": {"over_valence": 5.16, "under_conduction": 0.28}, "at the fixed atoms of charge 0": {"vertical_level_eV": 4.12, "relaxation_energy_eV": 1.24}, "eV in a cell of twice the area": 5.35}}, {"charges": "+1/−1", "eV": {"HSE06": 4.03, "HISS": 4.67, "TASK": 3.53, "r²SCAN": 3.21}, "against orthorhombic Hf₀.₅Zr₀.₅O₂": {"in the gap": ["HSE06", "HISS", "TASK", "r²SCAN"]}, "in_HSE06": {"both_charges_can_be_the_lowest": true, "mass_weighted_distortion_angstrom_root_u": 9.0, "note": "The two charges differ in their bonds, so the distortion and any relaxation energy include that rebonding, which may have a barrier.", "from the edges of orthorhombic Hf₀.₅Zr₀.₅O₂, eV": {"over_valence": 4.03, "under_conduction": 1.54}, "from the edges of amorphous Al₂O₃, eV": {"over_valence": 3.83, "under_conduction": 1.61}, "eV in a cell of twice the area": 4.02}}, {"charges": "0/−1", "eV": {"HSE06": 2.7, "HISS": 3.24, "TASK": 2.03, "r²SCAN": 1.94}, "against orthorhombic Hf₀.₅Zr₀.₅O₂": {"in the gap": ["HSE06", "HISS", "TASK", "r²SCAN"]}, "in_HSE06": {"both_charges_can_be_the_lowest": false, "mass_weighted_distortion_angstrom_root_u": 8.8, "note": "The two charges differ in their bonds, so the distortion and any relaxation energy include that rebonding, which may have a barrier.", "from the edges of orthorhombic Hf₀.₅Zr₀.₅O₂, eV": {"over_valence": 2.7, "under_conduction": 2.87}, "from the edges of amorphous Al₂O₃, eV": {"over_valence": 2.5, "under_conduction": 2.94}, "at the fixed atoms of charge −1": {"vertical_level_eV": 0.52, "relaxation_energy_eV": 2.17}, "eV in a cell of twice the area": 2.69}}], "U = E(q+1) + E(q−1) − 2E(q), in eV, by q": {"0": {"HSE06": -2.66, "HISS": -2.87, "TASK": -2.99, "r²SCAN": -2.53}}, "charge_states": [{"charge": "+1", "formation_energy_eV": {"HSE06": -2.81, "HISS": -3.43, "r²SCAN": -1.96}, "in_HSE06": {"net_spin_moment_mu_B": 0, "atoms": [{"atom": "H286", "bonds_angstrom": {"O99": 0.965}, "iao_charge": 0.36}], "new_bonds_angstrom": {"O99–H286": 0.97}, "largest_move_of_a_host_atom_angstrom": {"within 5 Å": 0.18, "beyond": 0.09}, "included_correction_for_periodic_images_eV": 0.04, "near_atoms_angstrom": {"O53": [0.72, 0.13, -0.9], "O70": [-0.85, 1.47, 1.12], "O82": [1.25, -0.21, 1.75], "Hf27": [1.85, -1.32, 0.01], "Zr22": [0.61, 2.16, -0.32], "O80": [-1.97, -0.81, 1.34], "O60": [0.17, -2.49, 0.58], "O78": [-1.21, 1.65, -1.57], "Hf18": [-0.59, -0.08, -2.62], "Hf38": [-0.52, -0.02, 2.69], "O67": [-2.35, -0.61, -1.31], "Hf29": [-2.65, 0.96, 0.04], "Zr23": [-1.68, -2.38, -0.34], "O84": [-0.44, -2.12, -1.99], "O57": [2.41, 2.1, 0.63], "H286": [-1.2, -2.34, 2.35], "O83": [1.82, 2.37, -2.06], "O99": [-0.57, -2.25, 3.08]}}, "change of HSE06's formation energy in a cell of twice the area, eV": 0.0, "higher_forms_without_the_electronic_search": {"r²SCAN": [{"eV_higher": 0.13, "net_spin_moment_mu_B": 0, "new_bonds_angstrom": {"O53–H286": 0.97}}, {"eV_higher": 0.29, "net_spin_moment_mu_B": 0, "new_bonds_angstrom": {"Zr32–H286": 2.22, "O60–H286": 0.99}}, {"eV_higher": 0.33, "net_spin_moment_mu_B": 0, "new_bonds_angstrom": {"Zr22–H286": 2.43, "Hf27–H286": 2.25, "O82–H286": 0.99}}, {"eV_higher": 0.74, "net_spin_moment_mu_B": 0, "new_bonds_angstrom": {"Zr22–H286": 2.19, "O70–H286": 1.02}}]}}, {"charge": "0", "formation_energy_eV": {"HSE06": 2.54, "HISS": 2.68, "r²SCAN": 2.51}, "in_HSE06": {"net_spin_moment_mu_B": 1, "atoms": [{"atom": "H286", "bonds_angstrom": {"O53": 0.973}, "iao_charge": 0.36}, {"atom": "Zr33", "bonds_angstrom": {"O96": 2.086, "O90": 2.093, "O76": 2.137, "O55": 2.239, "O107": 2.245, "O70": 2.295, "O114": 2.421}, "iao_charge": 1.39, "iao_charge_in_the_clean_stack": 1.61}], "new_bonds_angstrom": {"O53–H286": 0.97}, "largest_move_of_a_host_atom_angstrom": {"within 5 Å": 0.24, "beyond": 0.17}, "hirshfeld_spins": {"Zr33": 0.4, "Zr22": 0.15, "Hf29": 0.11}, "hyperfine_couplings_MHz": [{"atom": "Zr33", "isotope": "Zr-91", "isotropic": 63.5, "principal_values": [39.6, 68.4, 82.6]}, {"atom": "Zr22", "isotope": "Zr-91", "isotropic": 23.8, "principal_values": [13.5, 26.8, 31.1]}, {"atom": "O55", "isotope": "O-17", "isotropic": -11.7, "principal_values": [-19.5, -8.0, -7.7]}, {"atom": "O70", "isotope": "O-17", "isotropic": -3.4, "principal_values": [-14.4, 1.7, 2.6]}], "localised_orbitals": [{"eV": 4.44, "spin": "up", "filling": 1.0, "share_on_the_near_atoms": 0.35, "largest_shares": {"Zr33": 0.34, "Zr22": 0.11, "O70": 0.08, "Hf29": 0.08}}], "included_correction_for_periodic_images_eV": -0.01, "near_atoms_angstrom": {"H286": [0.0, 0.0, 0.0], "O53": [0.61, 0.02, -0.76], "O70": [-0.75, 1.26, 1.14], "O82": [1.3, -0.34, 1.79], "Zr22": [0.52, 2.3, -0.27], "Hf27": [1.97, -1.44, 0.09], "O80": [-2.02, -0.83, 1.3], "O60": [0.17, -2.49, 0.55], "O78": [-1.19, 1.63, -1.58], "Hf18": [-0.66, -0.11, -2.67], "O67": [-2.36, -0.62, -1.32], "Hf38": [-0.52, -0.19, 2.76], "Hf29": [-2.66, 0.96, 0.06], "Zr23": [-1.7, -2.39, -0.29], "O84": [-0.49, -2.13, -2.01], "O57": [2.37, 2.06, 0.64], "O83": [1.75, 2.34, -2.03], "O76": [0.29, 3.76, 1.31], "Zr33": [-1.5, 3.11, 2.27], "O90": [-3.23, 2.03, 1.79], "O107": [-1.17, 1.57, 3.86], "O55": [-2.14, 4.48, 0.61], "O114": [-0.07, 3.95, 4.03], "O96": [-2.66, 4.54, 3.25]}}, "change of HSE06's formation energy in a cell of twice the area, eV": -0.01, "higher_forms_without_the_electronic_search": {"r²SCAN": [{"eV_higher": 0.06, "net_spin_moment_mu_B": 1, "new_bonds_angstrom": {"O53–H286": 1.03}}, {"eV_higher": 0.27, "net_spin_moment_mu_B": 1, "new_bonds_angstrom": {"Hf27–H286": 2.33, "Zr32–H286": 2.16}}]}}, {"charge": "−1", "formation_energy_eV": {"HSE06": 5.24, "HISS": 5.92, "r²SCAN": 4.45}, "in_HSE06": {"net_spin_moment_mu_B": 0, "atoms": [{"atom": "H286", "bonds_angstrom": {"Hf38": 1.929, "Zr32": 1.976}, "bond_angles_degrees": [115.1], "iao_charge": -0.23}, {"atom": "Hf38", "bonds_angstrom": {"H286": 1.929, "O99": 2.073, "O82": 2.081, "O130": 2.12, "O80": 2.157, "O107": 2.364, "O115": 2.383}, "iao_charge": 1.5, "iao_charge_in_the_clean_stack": 1.57}, {"atom": "O70", "bonds_angstrom": {"Hf29": 2.031, "Zr22": 2.051, "Zr33": 2.118}, "bond_angles_degrees": [110.0, 114.4, 118.4], "iao_charge": -0.75, "iao_charge_in_the_clean_stack": -0.8}], "new_bonds_angstrom": {"Zr22–O82": 2.57, "Zr32–H286": 1.98, "Hf38–H286": 1.93}, "broken_bonds_angstrom": {"Hf38–O70": 2.84}, "largest_move_of_a_host_atom_angstrom": {"within 5 Å": 0.56, "beyond": 0.09}, "localised_orbitals": [{"eV": 0.91, "spin": "both", "filling": 1.0, "share_on_the_near_atoms": 0.85, "largest_shares": {"H286": 0.33, "O82": 0.14, "O99": 0.11, "O60": 0.05}}], "included_correction_for_periodic_images_eV": 0.04, "near_atoms_angstrom": {"O53": [0.75, 0.11, -1.01], "O82": [1.12, 0.25, 1.49], "O70": [-1.01, 1.64, 0.92], "Zr22": [0.62, 2.08, -0.24], "Hf27": [1.81, -1.29, 0.04], "O60": [0.13, -2.38, 0.59], "O80": [-2.0, -0.73, 1.31], "O78": [-1.23, 1.62, -1.66], "Hf18": [-0.6, -0.1, -2.65], "O67": [-2.37, -0.62, -1.33], "Hf38": [-0.39, -0.46, 2.73], "Hf29": [-2.7, 0.97, 0.01], "Zr23": [-1.71, -2.36, -0.29], "O84": [-0.48, -2.13, -2.0], "H286": [1.14, -1.62, 2.56], "O57": [2.45, 2.23, 0.62], "O83": [1.84, 2.39, -2.06], "O99": [-0.83, -2.45, 3.13], "Zr33": [-1.49, 3.13, 2.35], "O107": [-1.14, 1.52, 3.77], "Zr32": [0.72, -3.54, 2.35], "O130": [0.95, 0.14, 4.25], "O115": [-2.4, -0.73, 3.98]}}, "change of HSE06's formation energy in a cell of twice the area, eV": -0.01, "higher_forms_without_the_electronic_search": {"HSE06": [{"eV_higher": 0.1, "net_spin_moment_mu_B": 0, "new_bonds_angstrom": {"Zr11–O53": 2.44, "Hf18–H286": 2.07, "Zr23–H286": 1.98, "Hf29–H286": 2.43}}], "r²SCAN": [{"eV_higher": 0.1, "net_spin_moment_mu_B": 0, "new_bonds_angstrom": {"Zr11–O53": 2.46, "Hf18–H286": 2.07, "Zr23–H286": 1.97, "Hf29–H286": 2.45}}, {"eV_higher": 0.15, "net_spin_moment_mu_B": 0, "new_bonds_angstrom": {"Hf27–H286": 1.95, "Zr31–H286": 2.04, "Hf37–O57": 2.59}}, {"eV_higher": 0.52, "net_spin_moment_mu_B": 0, "new_bonds_angstrom": {"Zr32–H286": 1.94, "Hf39–H286": 1.96}}, {"eV_higher": 2.45, "net_spin_moment_mu_B": 0, "new_bonds_angstrom": {"Hf39–O55": 2.47, "O53–H286": 0.98}}]}}], "agreement_of_the_functionals": {"formation_energies_of_one_sign": "3 of 3"}, "run_times": ["r²SCAN relaxation in our DFT code, 24 runs (285 to 286 atoms): 154 to 1,294 s each on 16 vCPUs (AMD EPYC, AMD EPYC 9755, Intel Xeon).", "search of the defect's forms with the learned potential PET-MAD, 2 runs (286 atoms): 262 to 355 s each on 16 vCPUs (Intel Xeon).", "r²SCAN single point with a search for lower states in our DFT code, 6 runs (285 to 286 atoms): 318 to 630 s each on 16 vCPUs (AMD EPYC, AMD EPYC 9755, Intel Xeon).", "r²SCAN rough single points on the proposed forms in our DFT code, 6 runs (286 atoms): 148 to 748 s each on 16 vCPUs (AMD EPYC, Intel Xeon).", "relaxations with a learned potential, and not DFT, 6 runs (286 atoms): 11 to 21 s each on one shared H100.", "HSE06 relaxation in our DFT code, 4 runs (285 to 286 atoms): 685 to 1,031 s each on 16 vCPUs (AMD EPYC, AMD EPYC 9755, Intel Xeon 6975P-C).", "HSE06 single point with a search for lower states in our DFT code (285 atoms): 51 s on one H200.", "HSE06 relaxation in our DFT code (286 atoms): 1,053 s on 32 vCPUs (AMD EPYC).", "HSE06 single point with a search for lower states in our DFT code, 5 runs (286 atoms): 1,033 to 2,402 s each on 32 vCPUs (AMD EPYC, AMD EPYC 9755, Intel Xeon).", "HISS single point with a search for lower states in our DFT code, 3 runs (286 atoms): 1,567 to 3,017 s each on 32 vCPUs (Intel Xeon).", "HISS single point with a search for lower states in our DFT code (285 atoms): 72 s on one H200.", "TASK single point with a search for lower states in our DFT code, 4 runs (285 to 286 atoms): 287 to 442 s each on 16 vCPUs (AMD EPYC).", "HSE06 relaxation in our DFT code, 4 runs (570 to 571 atoms): 32 to 121 s each on one H100."]}